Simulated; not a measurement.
{"formula": "CoGa2O4", "space_group": "P4_122", "property": "refractive index and optical absorption", "method": {"name": "r²SCAN+U by independent particles, moved to HSE06's gap, without excitons, local fields, phonons or spin–orbit coupling", "program": "dft", "known_error": "We have no test on magnets, and in our tests on 54 other crystals with direct gaps over 1.2 eV, it missed the refractive index measured below the gap by 3% on average."}, "notes": ["In a magnet one shift for all transitions is crude, and those within an ion's own shell, which colour many such crystals, are missing. Its magnetic order, with its orbitals, has less symmetry than the given structure, and so adds to any difference between polarisations. Domains, or warmth, would average that part out.", "The onsets share the error of HSE06's gap. In our tests on 44 magnetic insulators of 3d metals, HSE06 missed the measured gap, mostly an edge of absorption, by 0.7 eV on average, and was usually too wide.", "The remaining notes are on the crystal's structure and ground state.", "In our tests on oxides, the gap in r²SCAN with a U missed measured ones by 0.5 eV on average, and was about as often too wide as too narrow.", "r²SCAN+U can choose the wrong magnetic order, or give one to a crystal that really has none."], "caution": "Some of these results are doubtful; see the notes after them.", "values": {"refractive_index_at_long_wavelengths": 1.95, "electronic_permittivity": 3.8, "refractive_index_at_589_nm": 1.99, "refractive_index_at_589_nm_by_polarisation": {"across c": 1.99, "along c": 2.0}, "birefringence_at_long_wavelengths": 0.011, "birefringence_at_589_nm": 0.013, "abbe_number": 33, "onset_of_direct_absorption_at_1_per_μm_eV": 4.0, "onset_above_band_gap_eV": 1.15, "onset_of_direct_absorption_at_10_per_μm_eV": 4.76, "direct_absorption_at_589_nm_per_μm": 0, "efficiency_of_an_ideal_solar_cell_0.5_μm_thick_by_direct_absorption_percent": 0.5}, "measured": ["Measured on CoGa2O4 (spinel, Fd-3m): refractive index 1.98 (single crystal, at 800 nm, ellipsometry).", "Measured on CoGa2O4 (spinel, Fd-3m): refractive index 2.212 (single crystal, at 300 nm, ellipsometry).", "Measured on CoGa2O4 (spinel, Fd-3m): refractive index 1.999 (single crystal, at 600 nm, ellipsometry)."], "structure": {"cell": {"a": 5.898, "c": 8.257}, "sites": [["Co", "4a", 0, 0.2418, 0], ["Ga", "4b", 0.5, 0.2431, 0], ["Ga", "4c", 0.2567, 0.2567, 0.375], ["O", "8d", 0.0084, 0.2631, 0.748], ["O", "8d", 0.2619, 0.4858, 0.9895]], "relaxed_in": "r²SCAN+U (U = 2.3 eV on Co)", "starting_structure": "a calculated one from the Open Quantum Materials Database"}, "ground_state": {"method": "r²SCAN+U", "program": "dft", "energy_above_hull_meV_per_atom": 14, "magnetic_order": "antiferromagnetic"}, "notes_on_the_results": {"notes": ["Every transition is moved up by 0.78 eV, which makes the least direct gap 2.85 eV, as in HSE06. That is also its band gap.", "The transition across r²SCAN+U's least direct gap is forbidden or nearly so: its Kane energy 2|p|²/m is under 0.01 eV. The first transition at that point whose mean Kane energy is 1 eV or more lies 1.59 eV higher.", "Direct absorption that is under 1 per μm, but can still matter in a thick piece, begins at the least direct gap of 2.85 eV.", "The polarisations' onsets lie close together: their spread, from where one reaches 1 per μm to where all do, is 0.07 eV.", "Up to 10 eV, the mean ε₂, smoothed by 0.1 eV, has a peak of 3.1 at 8.4 eV.", "Sunlight (AM1.5G) offers 2.7 mA/cm² above the band gap of 2.85 eV, of which a film 500 nm thick on a mirror, with no reflection at its front, absorbs 0.2. With only the radiative loss of a perfect absorber with that gap, a film's efficiency would be 0.5%.", "The order of its spins splits polarisations that the given structure makes alike, so the spread of the onsets is unsure, and the birefringence may owe something to that order.", "The remaining notes are on the crystal's structure and ground state.", "The crystal lies 14 meV per atom above another structure of this formula, one from the Materials Project in space group Fd-3m."]}, "run_times": {"this_property": ["HSE06 single point with band energies (56 atoms, 8 k-points, bands at 4 k-points, spin-polarised): 1.7 min on 32 vCPUs (AMD EPYC).", "r²SCAN+U single point with independent-particle optics (56 atoms, 96 k-points, 48-point k-mesh for the optics, 446 bands, k·p interpolation between the k-points, spin-polarised): 5.7 min on 16 vCPUs (AMD EPYC).", "r²SCAN+U single point with independent-particle optics (56 atoms, 96 k-points, 1 k-point for the optics, 113 empty bands, spin-polarised): 5.5 min on 16 vCPUs (AMD EPYC).", "Together these used 3.9 vCPU-hours."]}}